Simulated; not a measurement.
{"formula": "CaAs2O6", "space_group": "P-31m", "property": "point defect", "of": {"defect": "F on O's site"}, "method": {"name": "HSE06 supercell at one k-point, with the atoms held where r²SCAN left them after a search in PBEsol, and corrected for its size", "program": "VASP 6.6.1, with our DFT code for the band gap and the permittivities, and pydefect 0.10.1 for the correction", "known_error": "Twenty donors' levels were 0.13 eV from measured ones on average, but the eight deeper than 0.1 eV were 0.3 off and the worst 1.2."}, "notes": ["Charges from +1 to −1 were calculated, in a supercell of 72 atoms whose images lie 9.7 Å apart. There, at one mean-value k-point, away from Γ, VASP relaxed eight defect structures with PBEsol, and then, with r²SCAN, the best at each charge that the defect held. A relaxation stops, often at its first step in the second functional, once it is predicted to gain under 4 meV more in the first or 8 meV in the second, and that gain is counted. One that runs out of steps may have up to 50 meV left. The size correction (after Kumagai and Oba) uses a static permittivity of 7.0 to 11.1 by axis.", "Only the nearest neighbours are listed, so longer bonds may be left out.", "The remaining notes are on the crystal's structure and ground state.", "The gap in r²SCAN is typically 20 to 30% too narrow, by our tests."], "caution": "Some of these results are doubtful; see the notes after them.", "values": {"host_band_gap_eV": 5.71, "stable_charges": [1, -1], "further_charges_may_be_stable": true, "transition_levels": [{"charges": "+1/-1", "above_valence_band_eV": 4.54, "below_conduction_band_eV": 1.17}]}, "structure": {"cell": {"a": 4.841, "c": 5.098}, "sites": [["Ca", "1a", 0, 0, 0], ["As", "2d", "1/3", "2/3", 0.5], ["O", "6k", 0.3769, 0, 0.2981]], "relaxed_in": "r²SCAN", "starting_structure": "a calculated one from the Materials Project"}, "ground_state": {"method": "r²SCAN", "program": "our DFT code", "energy_above_hull_meV_per_atom": 0, "magnetic_order": "none"}, "notes_on_the_results": {"notes": ["VASP then ran HSE06 on three of the defect's structures and on the perfect cell, with the atoms held. Those are the states that were stable in r²SCAN or might become so, and the hybrid hasn't tested any other charge. The valence-band top is the perfect cell's highest level, moved by r²SCAN's step from its k-point to the true top, and the gap of 5.7 eV is HSE06's by our DFT code.", "As the Fermi level rises through the gap, the defect's charge goes from +1 to −1. (+1/−1) lies 4.54 eV above the valence-band top and 1.17 eV below the conduction-band bottom. It takes more than one electron at once, but there the charge 0 lies 0.07 eV higher, so near that a negative U isn't shown.", "Counting from the valence-band top, the study from r²SCAN's energies, in the same gap, has (+1/−1) at 4.48 eV.", "At a charge of +1, it has 2 As at 2.04 Å, 1 O at 2.39 Å and 1 Ca at 2.40 Å, where O had 2 As at 1.84 Å, 1 Ca at 2.37 Å and 1 O at 2.38 Å. At a charge of −1, it has 1 As at 1.93 Å, 1 Ca at 2.23 Å and 1 O at 2.34 Å, where O had 2 As at 1.84 Å and 1 Ca at 2.37 Å (of which 1 As is now 2.45 Å away), and lies 0.6 Å off the site.", "HSE06 often makes so wide a gap too narrow, by a few tenths of an eV or, in the widest, by over 2 eV, so levels may lie further from one edge or both than is given, and one just inside the true gap may be missed."]}, "run_times": {"this_property": ["Our DFT code, r²SCAN single point (9 atoms, 5×5×5 k-mesh): 6 s on 4 vCPUs (AMD EPYC).", "Our DFT code, HSE06 single point with band energies (9 atoms, 4×4×4 k-mesh, bands at 4 k-points): 21 s on 16 vCPUs (AMD EPYC).", "Our DFT code, r²SCAN single point with band energies (9 atoms, 6×6×6 k-mesh, bands at 4 k-points): 7 s on 4 vCPUs (AMD EPYC).", "Our DFT code, r²SCAN DFPT Γ-point phonons, permittivity and Born charges with their ground state (9 atoms, 5×5×5 k-mesh, further k-points of its own for the field's response): 11 s on 16 vCPUs (AMD EPYC).", "pydefect, finite-size charge corrections, 9 runs: 2 to 3 s each on 4 vCPUs, summing to 19 s.", "Its runs, timed or not, include those on the perfect crystal, and the semilocal search for the defect's structures."]}}